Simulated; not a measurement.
{"formula": "K3IrF7", "space_group": "Cm", "property": "band gap", "method": {"name": "HSE06, without phonons or spin–orbit coupling", "program": "The DFT code (and the DFT code for the ground state's spin–orbit coupling)", "known_error": "In our one test on a magnet of a 4d or 5d metal HSE06's gap was about 2 eV wider than the measured one, and in 44 magnetic insulators of 3d metals it missed by 0.7 eV on average."}, "notes": ["Spin–orbit coupling, which is left out, may change this gap.", "An atomic sphere holds only a third to three quarters of a 4d or 5d ion's spin.", "Coordinates of k are in the reciprocal axes of the conventional cell.", "The remaining notes are on the crystal's structure and ground state.", "The magnetic orders were compared without spin–orbit coupling, which is strong on Ir, and can change which is lowest.", "r²SCAN can choose the wrong magnetic order, or give one to a crystal that really has none."], "caution": "The crystal's structure or ground state is in some doubt; see the notes after the results.", "values": {"band_gap_eV": 2.27, "gap_type": "direct", "valence_top_at": "zone-boundary point k = (0, 1, 0)", "conduction_bottom_at": "zone-boundary point k = (0, 1, 0)", "least_direct_gap_eV": 2.27, "band_gap_with_spin_orbit_eV": null, "sizes_of_the_largest_moments_within_atomic_spheres_μB": {"Ir": 0.54}}, "structure": {"cell": {"a": 7.219, "b": 7.765, "c": 6.99, "beta": 109.45}, "sites": [["K", "2a", 0, 0, 0], ["K", "4b", 0.0922, 0.2666, 0.5515], ["Ir", "2a", 0.499, 0, 0.0628], ["F", "2a", 0.3845, 0, 0.2873], ["F", "2a", 0.605, 0, 0.8357], ["F", "2a", 0.8997, 0, 0.614], ["F", "4b", 0.1746, 0.3213, 0.2086], ["F", "4b", 0.3197, 0.1741, 0.9111]], "relaxed_in": "r²SCAN", "starting_structure": "a calculated one from the Alexandria database"}, "ground_state": {"method": "r²SCAN", "program": "The DFT code, and the DFT code for spin–orbit coupling, in r²SCAN's locally collinear form", "energy_above_hull_meV_per_atom": 49, "band_gap_eV": 0.65, "band_gap_with_spin_orbit_eV": 0.8, "magnetic_order": "ferromagnetic", "kind_of_order_is_decided_in_this_method": false}, "notes_on_the_results": {"notes": ["Both edges belong to the minority spin.", "The conduction bands are as low at Γ, to within 0.01 eV.", "HSE06 with spin–orbit coupling isn't set up here for magnets. The change that the coupling makes in r²SCAN would leave a gap of 2.42 eV, but what it does to this partly filled shell there needn't hold in HSE06.", "The remaining notes are on the crystal's structure and ground state.", "The crystal's relaxation moved far from the starting structure.", "The magnetic order is undecided, since the lowest states are too close to rank with confidence.", "Spin–orbit coupling takes the ground state's largest spin moment from 0.51 to 0.09 μB.", "The two runs' gaps are 0.83 eV with the coupling and 0.68 eV without it, and the gap that is given adds that change to the ground state's own.", "With spin–orbit coupling, Ir's spin density can point many ways within each atom, and r²SCAN has no unique form for that. The run with it takes the locally collinear form, which follows the spin's direction at each point. The gap and Ir's spin can depend strongly on that choice, and on the code. The projected form, which is the DFT code's default and takes only the spin along one axis, tends to give narrower gaps, and the multicollinear form wider ones. None is known to be the most accurate."]}, "run_times": {"this_property": ["HSE06 single point with band energies (11 atoms, 45 k-points, bands at 6 k-points, spin-polarised): 1.8 min on 16 vCPUs (Intel Xeon)."]}}